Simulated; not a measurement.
{"formula": "KIn(TeO3)2", "space_group": "Pnma", "property": "an insulator's quasiparticle gap, as photoemission measures it", "method": {"name": "G₀W₀, starting from the crystal as relaxed in r²SCAN", "program": "dft", "settings": {"start": "PBE"}, "as_run": ["G₀W₀ from PBE, by the DFT code, on the structure that r²SCAN relaxed in the DFT code, with the screening's full dependence on frequency and without spin–orbit coupling or phonons."], "by_quantity": ["band gap, least direct gap: G₀W₀ from PBE"], "in_general": "One step of many-body perturbation theory corrects a starting functional's band edges for screened exchange and correlation. Excitons, phonons and spin–orbit coupling, which usually lower absorption edges, are left out. Started from r²SCAN it averaged 0.1 eV above 24 simple solids' measured gaps, and started from HSE06 0.3, scattering by 0.2. From r²SCAN, shallow filled d levels left gaps too narrow, by 1.4 eV in CuCl and 0.5 in ZnO, probably partly because our basis is incomplete. The DFT code calculates the quasiparticle levels. Our own scripts extrapolate them in plane waves and k-points, interpolate the corrections onto the crystal's denser bands, and for heavy atoms may estimate spin–orbit coupling from its effect in r²SCAN.", "caveats": ["One step of GW depends on its start. From PBE it usually leaves gaps too narrow, most with shallow filled d levels, or where it more than doubles PBE's gap."]}, "notes": ["G₀W₀ from PBE, by the DFT code, on the structure that r²SCAN relaxed in the DFT code, with the screening's full dependence on frequency and without spin–orbit coupling or phonons."], "values": {"band_gap_by_G₀W₀_from_PBE_in_eV": 4.79, "least_direct_gap_by_G₀W₀_from_PBE_in_eV": 4.79, "excess_of_the_least_direct_gap_over_the_band_gap_by_G₀W₀_from_PBE_in_eV": 0}, "structure": {"cell": {"a": 13.387, "b": 5.852, "c": 8.313}, "sites": [["K", "4c", 0.129, 0.25, 0.0024], ["In", "4c", 0.4064, 0.25, 0.7891], ["Te", "4c", 0.1978, 0.25, 0.5122], ["Te", "4c", 0.4255, 0.25, 0.2137], ["O", "4c", 0.3363, 0.25, 0.5531], ["O", "4c", 0.4878, 0.25, 0.012], ["O", "8d", 0.0051, 0.5078, 0.8064], ["O", "8d", 0.2023, 0.005, 0.3676]], "relaxed_in": "r²SCAN", "starting_structure": "a measured one from the Crystallography Open Database"}, "notes_on_the_results": {"notes": ["Band gap by G₀W₀: 4.79 eV, direct, at Γ. Other k-points, in another valley or along a flat band, lie so near an edge in energy that whether the gap is direct is too close to tell. Taken at face value, the valence band is 0.05 eV lower at a point near k = (0, 0.14, 0.3) than at Γ. Here k is in the reciprocal axes of the conventional cell.", "In PBE, G₀W₀'s two edge states lie 3.03 eV apart. With bare exact exchange in place of PBE's exchange and correlation they would lie 10.6 eV apart, so screening takes back 5.8 eV. The quasiparticles' weights Z are 0.76 at the top and 0.80 at the bottom.", "Convergence: 8 k-points, with the screening and the empty bands cut off at 100 eV, give an unconverged 4.47 eV. Extrapolating the mesh, from 4 and 8 points, changes that by 0.00 eV. Extrapolating the basis, by runs with harder PAW files and cutoffs of up to 260 eV on a coarser mesh, and by a remainder that is fitted to higher cutoffs in small cells, changes it by +0.33 eV. The numerical error is about ±0.07 eV, mostly from the basis.", "Spin–orbit coupling changes r²SCAN's gap by under 0.02 eV."], "on_the_method": {"caveats": ["The numerical error is about ±0.07 eV, mostly from the basis."], "uncertainty_of_the_calculation": {"band gap": "0.07 eV"}}}, "run_times": {"this_calculation": ["G₀W₀@PBE quasiparticle energies with their ground state, 3 runs (40 atoms): from 4.6 min (4 k-points, 1,659 bands, 100 eV screening cutoff) to 14 min (8 k-points, 1,659 bands, 100 eV screening cutoff) on 16 vCPUs (AMD EPYC), summing to 24 min.", "G₀W₀@PBE quasiparticle energies with their ground state (40 atoms, 2 k-points, 1,659 bands, 100 eV screening cutoff): 13 min on 4 vCPUs (AMD EPYC).", "G₀W₀@PBE quasiparticle energies with their ground state, 2 runs (40 atoms, 2 k-points): 12 min (3,330 bands, 165 eV screening cutoff) and 1.8 h (6,396 bands, 260 eV screening cutoff) on 60 vCPUs (AMD EPYC).", "r²SCAN single point with band energies (40 atoms, 18 k-points, bands at 2 k-points): 16 s on 4 vCPUs (AMD EPYC).", "r²SCAN+SOC single point with band energies (40 atoms, 18 k-points, with a search for the band edges over many further k-points): 77 s on 16 vCPUs (AMD EPYC).", "Together these used 129 vCPU-hours."]}}